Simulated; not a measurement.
{"formula": "TiRuRhSb", "space_group": "I-4m2", "property": "Bader charges", "method": {"name": "r²SCAN, with Bader's analysis of the density", "program": "our DFT code", "known_error": "In our tests on over 100 crystals, our DFT code's and VASP's mean charges of an element differed by 0.01 e in the median, and by about 0.3 e at most, in perchlorates, where our DFT code's match a calculation with all the electrons."}, "notes": ["A Bader charge is not an oxidation state: in a salt it's usually smaller, and in an alloy it also counts how the atoms share the space.", "Our own script averages the atoms' charges, and gives any maximum of the density on a bond between two like atoms of a non-metal or metalloid to those atoms.", "Electrons between the atoms, as in an electride, count as an atom's unless the density has a maximum there.", "The values leave out spin–orbit coupling."], "structure": {"cell": {"a": 4.115, "c": 7.31}, "sites": [["Ti", "2a", 0, 0, 0], ["Ru", "2c", 0, 0.5, 0.25], ["Rh", "2d", 0, 0.5, 0.75], ["Sb", "2b", 0, 0, 0.5]], "relaxed_in": "r²SCAN", "starting_structure": "a calculated one from the Alexandria database"}, "values": {"mean_charges_e": {"Ti": 1.44, "Ru": -0.75, "Rh": -0.81, "Sb": 0.12}, "mean_basin_volumes_Å3": {"Ti": 9.6, "Ru": 17.5, "Rh": 17.2, "Sb": 17.6}}, "ground_state": {"method": "r²SCAN", "program": "our DFT code", "energy_above_hull_meV_per_atom": 104, "magnetic_order": "none"}, "run_times": {"this_property": ["Our DFT code, r²SCAN single point with Bader charges (4 atoms, 3,456 k-points): 30 s on 4 vCPUs (AMD EPYC)."]}}